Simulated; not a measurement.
{"formula": "Rb3LiNp2S6", "space_group": "C2/m", "property": "Bader charges", "method": {"name": "r²SCAN+rVV10, with Bader's analysis of the density", "program": "our DFT code", "known_error": "In our tests on over 100 crystals, our DFT code's and VASP's mean charges of an element differed by 0.01 e in the median, and by about 0.3 e at most, in perchlorates, where our DFT code's match a calculation with all the electrons."}, "notes": ["A Bader charge is not an oxidation state: in a salt it's usually smaller, and in an alloy it also counts how the atoms share the space.", "Our own script averages the atoms' charges, and gives any maximum of the density on a bond between two like atoms of a non-metal or metalloid to those atoms.", "The values leave out spin–orbit coupling.", "The remaining notes are on the crystal's structure and ground state.", "A partly filled 5f shell has several states in r²SCAN, and a calculation can end in one that is up to 0.1 eV per atom above the lowest, with another gap and another ranking of the magnetic orders.", "The ground state's moments on neptunium are the spins alone, without the orbital moments that spin–orbit coupling brings. The real moments on neptunium, and their order, may be quite different, or they may vanish.", "r²SCAN puts the filled 5f levels of neptunium too high and the empty ones too low, so the real gap may be much wider than r²SCAN's.", "With spin–orbit coupling a gap in r²SCAN+rVV10 is usually too narrow, so it needn't be nearer the real one than the gap without.", "r²SCAN+rVV10 can choose the wrong magnetic order, or give one to a crystal that really has none."], "structure": {"cell": {"a": 7.022, "b": 12.186, "c": 7.903, "beta": 106.98}, "sites": [["Rb", "2a", 0, 0, 0], ["Rb", "4g", 0, 0.3426, 0], ["Li", "2d", 0, 0.5, 0.5], ["Np", "4h", 0, 0.1672, 0.5], ["S", "4i", 0.2166, 0, 0.6881], ["S", "8j", 0.2395, 0.3248, 0.6945]], "relaxed_in": "r²SCAN+rVV10", "starting_structure": "a calculated one from the Alexandria database"}, "values": {"mean_charges_e": {"Rb": 0.8, "Li": 0.92, "Np": 2.06, "S": -1.24}, "mean_basin_volumes_Å3": {"Rb": 27.2, "Li": 4.3, "Np": 19.3, "S": 33.1}}, "ground_state": {"method": "r²SCAN+rVV10", "program": "our DFT code", "energy_above_hull_meV_per_atom": 12, "magnetic_order": "antiferromagnetic"}, "run_times": {"this_property": ["Our DFT code, r²SCAN+rVV10 single point with Bader charges, with its SCF unconverged (24 atoms, 96 k-points, spin-polarised): 15 min on 16 vCPUs (Intel Xeon).", "Our DFT code, r²SCAN+rVV10 single point with Bader charges (24 atoms, 96 k-points, spin-polarised): 13 min on 32 vCPUs (Intel Xeon).", "Together these used 11 vCPU-hours."]}}